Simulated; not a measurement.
{"formula": "AuTi3N2", "space_group": "P6_3/mmc", "property": "band gap", "method": {"name": "HSE06, without phonons or spin–orbit coupling", "program": "dft", "known_error": "In our tests HSE06 closed several narrow gaps, of up to 0.3 eV, and an optical one of 0.75 eV. A zero can also be false where the real crystal has a lower symmetry."}, "notes": ["The calculation keeps the crystal's symmetry, so it could miss a gap that needs orbitals or charges to order, or atoms to pair."], "values": {"band_gap_eV": 0.0, "band_gap_with_spin_orbit_eV": null}, "structure": {"cell": {"a": 3.04, "c": 18.123}, "sites": [["Au", "2b", 0, 0, 0.25], ["Ti", "2a", 0, 0, 0], ["Ti", "4f", "1/3", "2/3", 0.1271], ["N", "4f", "1/3", "2/3", 0.5689]], "relaxed_in": "r²SCAN", "starting_structure": "a calculated one from the Open Quantum Materials Database"}, "ground_state": {"method": "r²SCAN", "program": "dft", "energy_above_hull_meV_per_atom": 45, "band_gap_eV": 0.0, "band_gap_with_spin_orbit_eV": 0.0, "magnetic_order": "none"}, "notes_on_the_results": {"notes": ["HSE06 with spin–orbit coupling wasn't run, since so plain a metal would have no gap with it either."]}, "run_times": {"this_property": ["HSE06 single point with band energies (12 atoms, 162 k-points, bands at 9 k-points): 23 s on 16 vCPUs (AMD EPYC).", "HSE06 single point (12 atoms, 162 k-points): 16 s on 16 vCPUs (AMD EPYC).", "Together these used 10 vCPU-minutes."]}}